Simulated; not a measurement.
{"formula": "FrPu2Cl7", "space_group": "Cmmm", "property": "band gap", "method": {"name": "HSE06, without phonons or spin–orbit coupling", "program": "dft", "known_error": "We have no test on such magnets, and in our tests on four magnetic dioxides of actinides HSE06 missed the measured gap by 0.3 eV on average."}, "notes": ["Whether the gap is direct is judged in the zone of the magnetic cell, which is twice as large as the crystal's primitive cell and folds its bands.", "Spin–orbit coupling, which is left out, splits a partly filled f shell, and may change this gap markedly.", "The remaining notes are on the crystal's structure and ground state.", "Nearly all the compounds of Fr from which the hull is built are copies of like elements' compounds, so a missing competing phase is likelier than usual.", "A partly filled 5f shell has several states in r²SCAN, and a calculation can end in one that is up to 0.1 eV per atom above the lowest, with another gap and another ranking of the magnetic orders.", "r²SCAN puts the filled 5f levels of plutonium too high and the empty ones too low, so the real gap may be much wider than r²SCAN's, as it was by 1.5 to 2 eV in our tests of three dioxides.", "r²SCAN+rVV10 can choose the wrong magnetic order, or give one to a crystal that really has none."], "caution": "The crystal's structure or ground state is in some doubt; see the notes after the results.", "values": {"band_gap_eV": 3.49, "gap_type": "indirect", "least_direct_gap_eV": 3.55, "band_gap_with_spin_orbit_eV": null}, "structure": {"cell": {"a": 8.637, "b": 14.04, "c": 5.42}, "sites": [["Fr", "2a", 0, 0, 0], ["Pu", "4j", 0, 0.3044, 0.5], ["Cl", "2c", 0.5, 0, 0.5], ["Cl", "4i", 0, 0.2903, 0], ["Cl", "8q", 0.1877, 0.14, 0.5]], "relaxed_in": "r²SCAN+rVV10", "starting_structure": "a guess, made by putting other elements into another crystal's structure, with its cell estimated from like compounds, by learned potentials and a fit to DFT's volumes"}, "ground_state": {"method": "r²SCAN+rVV10", "program": "dft", "energy_above_hull_meV_per_atom": 25, "band_gap_eV": 0.99, "band_gap_with_spin_orbit_eV": 0.72, "magnetic_order": "antiferromagnetic"}, "notes_on_the_results": {"notes": ["HSE06 with spin–orbit coupling isn't set up here for magnets. The change that the coupling makes in r²SCAN+rVV10 would leave a gap of 3.22 eV, but what it does to this partly filled shell there needn't hold in HSE06.", "The remaining notes are on the crystal's structure and ground state.", "The ground state's moments on plutonium are the spins alone, without the orbital moments that spin–orbit coupling brings. The real moments on plutonium, and their order, may be quite different, or they may vanish."]}, "run_times": {"this_property": ["HSE06 single point with band energies, 2 runs (20 atoms, 6 k-points, bands at 2 k-points, spin-polarised): 2.9 to 3.5 min each on 32 vCPUs.", "PBEsol+U single point, 2 runs (20 atoms, 6 k-points, spin-polarised): 41 to 45 s each on 4 vCPUs.", "PBEsol+U search for the lowest filling of the orbitals (20 atoms, 6 k-points, spin-polarised, light settings): 2.1 min on 4 vCPUs (AMD EPYC).", "Together these used 3.7 vCPU-hours."]}}